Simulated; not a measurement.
{"formula": "W2RuB2", "space_group": "Pnnm", "property": "Mössbauer parameters", "of": {"nucleus": "99Ru"}, "method": {"name": "r²SCAN", "program": "dft", "known_error": "In our tests its isomer shifts missed 11 measured ones by 0.06 mm/s on average, of a range of 1.9."}, "notes": ["The parameters are for atoms at rest. Velocities are for the γ ray of 89.4 keV. The coupling is eQVzz, for the excited level's tabulated quadrupole moment Q of +231 mb (Stone, IAEA, INDC(NDS)-0833, 2021).", "The isomer shift is against Ru metal, from the density at the nucleus by a straight line that is fitted to the measured shifts of 11 sites. Four of those are complex ions, which we calculated in salts of our own choice. We haven't compared this nucleus's calculated couplings with measured ones.", "Spin–orbit coupling is left out, which can move the gradients at and beside W. In our tests it moved some heavy elements' by next to nothing, and Bi's in Bi₂Se₃ by over half."], "structure": {"cell": {"a": 7.468, "b": 9.6, "c": 3.088}, "sites": [["W", "4g", 0.0754, 0.1392, 0], ["W", "4g", 0.3089, 0.8689, 0], ["Ru", "4g", 0.1197, 0.6066, 0], ["B", "4g", 0.3774, 0.2669, 0], ["B", "4g", 0.3844, 0.4603, 0]], "relaxed_in": "r²SCAN", "starting_structure": "a guess, made by putting other elements into another crystal's structure, and relaxing or resizing it with learned potentials"}, "values": {"sites": {"Ru": {"isomer_shift_mm_per_s": -0.2, "quadrupole_coupling_mm_per_s": 0.53, "Vzz_1e21_V_per_m2": 6.9, "asymmetry": 0.44, "Vzz_axis": "along c"}}}, "ground_state": {"method": "r²SCAN", "program": "dft", "energy_above_hull_meV_per_atom": 0, "magnetic_order": "none"}, "notes_on_the_results": {"notes": ["By Löwdin's projections, Ru's d orbitals hold 7.22 electrons, and dxy + dx²−y² − (dxz + dyz)/2 − dz² is +0.06, with z along the axis of Vzz. These counts move charge from anions to cations, so they compare only between sites with like neighbours, and to about 0.03 electron. A positive imbalance makes Vzz more positive, but uneven p orbitals, which aren't counted, often outweigh it."]}, "run_times": {"this_property": ["r²SCAN single point with electric field gradients, 2 runs (20 atoms): 15 s (400 k-points) and 22 s (840 k-points) on 16 vCPUs (AMD EPYC).", "r²SCAN single point (20 atoms, 400 k-points): 19 s on 16 vCPUs (AMD EPYC).", "Together these used 15 vCPU-minutes."]}}